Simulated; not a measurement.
{"material": "Cmce Ga(100) on I4/mmm TiAl₃(101)", "family": "joints between two conductors", "design": {"substrate": "TiAl3", "film": "Ga", "fit": 1}, "method": "One abrupt interface between two stoichiometric slabs in vacuum, at 0 K, with the film strained to the substrate. Indices are on the axes of each space group's standard setting. Each crystal was relaxed beforehand in r²SCAN+rVV10 in VASP. The learned potential PET-MAD ranked its faces and endings, and with D3 chose the arrangement, and but for magnetic metals and some other magnets set the film's thinning and inner displacements and each slab's far face, which DFT holds as they are. r²SCAN+rVV10 in our DFT code (PAW, 480 eV, dipole correction) relaxed up to 6 Å on each side of the interface, and the same atoms of each slab alone, for up to three pairs of endings. The values are those of the pair with the highest work of separation less the cost of its two cuts, which is the potential's less what the bare slabs gain in DFT.", "check_against_measurements": {"summary": "The works were compared with published values for 30 pairs. The 6 pairs of solid elements, whose values rest on estimated surface energies, were 0.27 J/m² off (root mean square), but the 24 of a metal on a carbide, nitride or boride, mostly measured as liquid drops and then raised by 28% (the median by which the solid metals' calculated surface energies exceed their liquids' measured surface tensions), were 1.3 J/m² too high on average, and their differences hardly beat predicting none (1.15 against 1.26 J/m²). The work functions of 41 faces, nearly all of elements, were 0.31 eV off, and 0.11 eV too low on average. Works between other compounds, and the distance, are unchecked. About a fifth of the library was added after this comparison: most of its magnets, ordered alloys and semimetals, every crystal of over 24 atoms, and those with Pr, Nd or a noble gas.", "properties": {"work of separation": {"bar": "missed, with an error in a change of 1.18 J/m², against a bar of 0.45 and 1.44 for predicting no change", "least_change_taken_as_resolved": "1.45 J/m²"}, "contact potential": {"bar": "missed, with an error in a change of 0.41 eV, against a bar of 0.30 and 0.82 for predicting no change", "least_change_taken_as_resolved": "0.45 eV"}}}, "warnings": ["Nothing tests how far the two crystals would react in time, or whether this interface could be grown. Other faces, endings or oxygen contents can give very different values."], "caution": "Some of these results are doubtful; see the notes after them.", "substrate": {"formula": "TiAl3", "space_group": "I4/mmm", "lattice_lengths_A": [3.816, 3.816, 8.548], "face": "(101)", "cells_in_the_ending": 1, "outer_planes_before_relaxing": "Al, Ti at 0.9 Å, Al at 1.7 Å, Al at 2.6 Å", "on_the_relaxed_bare_face": "each element's outermost atom lies at a depth of 0.0 Å for Al and 0.8 Å for Ti", "bare_work_function_eV": 4.47}, "film": {"formula": "Ga", "space_group": "Cmce", "lattice_lengths_A": [4.465, 7.564, 4.483], "face": "(100)", "cells_in_the_ending": 1, "outer_planes_before_relaxing": "Ga₄, Ga₄ at 2.2 Å", "note": "The lattice lengths are the unstrained crystal's, and the bare levels the strained film's.", "bare_work_function_eV": 4.6}, "fit": "2 cells of Ga(100) on 4 of TiAl₃(101), with [010] along [010], in 71.4 Å² and 112 atoms; the film is strained by +4.4% and +0.9% in the plane and −4.6% along its normal", "values": {"work_of_separation_J_per_m2": 2.69, "shortest_distance_across_A": 2.63, "contact_potential_eV": 0.13}, "standard_errors": {}, "definitions": {"work_of_separation_J_per_m2": "The energy to part the interface into two relaxed slabs, with the film still strained.", "shortest_distance_across_A": "The shortest distance between an atom of the substrate and one of the film.", "contact_potential_eV": "The film's work function less the substrate's, on the bare faces that join."}, "search": ["the learned potential PET-MAD, with D3's dispersion, relaxed 32 placings of 2 pairs of endings, and has a work of separation of 2.71 J/m² for this one", "TiAl₃ ends, before relaxing and in one cell of its face, in Al, Ti at 0.9 Å, Al at 1.7 Å, Al at 2.6 Å", "Ga ends, before relaxing and in one cell of its face, in Ga₄, Ga₄ at 2.2 Å"], "other_endings": ["in the same DFT with TiAl₃ ending in Al, Al at 0.9 Å, Ti at 1.7 Å, Al at 2.6 Å, which ranks 1.10 J/m² behind: contact potential +0.53 eV and work of separation 1.60 J/m², with a bare work function of 4.07 eV for TiAl₃ and Ga–Al nearest across (its joined cell's furthest atom, of Ga, moved 1.61 Å; less sure, for a rearranged joined cell and the start of a reaction or of mixing)"], "bonding": "shortest distance across 2.63 Å (Ga–Ti, the film's atom first); contacts within 1.17 times their covalent radii and 0.7 Å of both atoms' shortest: Ga–Ti 16.8 per nm² at 2.63–2.78 Å, Ga–Al 23.8 per nm² at 2.64–2.84 Å", "structure": {"cell_A": [[-7.631, 0.0, 0.0], [0.0, -9.361, 0.0], [0.0, 0.0, 38.4]], "symbols": "Al Al Ti Al Al Al Ti Al Al Al Ti Al Al Al Ti Al Al Al Ti Al Al Al Ti Al Al Al Ti Al Al Al Ti Al Al Al Ti Al Al Al Ti Al Al Al Ti Al Al Al Ti Al Al Al Ti Al Al Al Ti Al Al Al Ti Al Al Al Ti Al Ga Ga Ga Ga Ga Ga Ga Ga Ga Ga Ga Ga Ga Ga Ga Ga Ga Ga Ga Ga Ga Ga Ga Ga Ga Ga Ga Ga Ga Ga Ga Ga Ga Ga Ga Ga Ga Ga Ga Ga Ga Ga Ga Ga Ga Ga Ga Ga", "substrate_atoms": 64, "positions_from_the_learned_potential_A": [[-3.82, -1.14, 6.67], [-1.91, -2.82, 7.42], [-3.82, -4.67, 8.25], [-3.82, -1.95, 9.18], [-1.91, -3.9, 10.02], [-1.91, -1.16, 10.88], [-3.82, -3.11, 11.75], [-3.82, -0.38, 12.62], [-1.91, -2.33, 13.49], [-3.82, -4.28, 14.34], [-3.82, -1.55, 15.2], [-1.9, -3.5, 16.08], [-1.93, -0.77, 16.95], [-3.81, -2.73, 17.79], [-5.72, -4.69, 18.69], [-1.95, -1.93, 19.53], [-1.91, -5.82, 6.67], [-0.0, -7.5, 7.42], [-1.91, -9.35, 8.25], [-1.91, -6.63, 9.18], [-0.0, -8.59, 10.02], [-0.0, -5.84, 10.88], [-1.91, -7.79, 11.75], [-1.91, -5.06, 12.62], [0.0, -7.01, 13.49], [-1.91, -8.96, 14.35], [-1.9, -6.23, 15.2], [-7.62, -8.19, 16.08], [-7.63, -5.44, 16.95], [-1.91, -7.42, 17.77], [-3.83, -9.36, 18.75], [-0.04, -6.62, 19.49], [-0.0, -1.14, 6.67], [-5.73, -2.82, 7.42], [-0.0, -4.67, 8.25], [-0.0, -1.95, 9.18], [-5.73, -3.9, 10.02], [-5.73, -1.16, 10.88], [-0.0, -3.11, 11.75], [-0.0, -0.38, 12.62], [-5.72, -2.33, 13.49], [-7.63, -4.28, 14.34], [-7.63, -1.55, 15.22], [-5.72, -3.5, 16.08], [-5.72, -0.76, 16.96], [-0.0, -2.73, 17.8], [-1.88, -4.66, 18.71], [-5.69, -1.97, 19.51], [-5.73, -5.82, 6.67], [-3.82, -7.5, 7.42], [-5.73, -9.35, 8.25], [-5.73, -6.63, 9.18], [-3.82, -8.59, 10.02], [-3.82, -5.84, 10.88], [-5.72, -7.79, 11.75], [-5.72, -5.06, 12.62], [-3.82, -7.01, 13.49], [-5.72, -8.96, 14.35], [-5.72, -6.23, 15.21], [-3.82, -8.18, 16.08], [-3.8, -5.42, 16.93], [-5.71, -7.4, 17.81], [-0.03, -0.03, 18.7], [-3.74, -6.55, 19.46], [-5.81, -5.26, 31.73], [-3.26, -5.76, 31.72], [-7.06, -7.61, 31.73], [-1.99, -3.41, 31.72], [-1.89, -5.06, 29.51], [-7.18, -5.98, 29.51], [-3.36, -7.4, 29.5], [-5.7, -3.64, 29.5], [-5.72, -5.17, 27.35], [-3.33, -5.87, 27.35], [-7.16, -7.5, 27.35], [-1.9, -3.54, 27.35], [-1.93, -5.23, 25.21], [-7.16, -5.87, 25.23], [-3.27, -7.47, 25.06], [-5.68, -3.31, 25.29], [-5.73, -4.87, 23.32], [-3.18, -4.58, 23.08], [-7.27, -7.17, 22.8], [-2.14, -1.98, 22.95], [-1.77, -5.65, 21.29], [-5.73, -5.82, 21.08], [-3.93, -7.65, 21.93], [-7.57, -3.7, 20.43], [-5.81, -0.58, 31.73], [-3.26, -1.08, 31.72], [-7.06, -2.93, 31.73], [-1.99, -8.09, 31.72], [-1.89, -0.38, 29.51], [-7.18, -1.3, 29.51], [-3.36, -2.72, 29.5], [-5.7, -8.32, 29.5], [-5.72, -0.49, 27.35], [-3.33, -1.19, 27.35], [-7.16, -2.82, 27.35], [-1.9, -8.22, 27.35], [-1.9, -0.5, 25.23], [-7.12, -1.11, 25.19], [-3.24, -2.83, 25.17], [-5.69, -8.13, 25.11], [-5.83, -0.31, 22.99], [-3.93, -1.12, 21.38], [-7.38, -2.88, 23.0], [-1.8, -8.49, 23.06], [-1.89, -8.52, 20.4], [-0.03, -0.94, 21.28], [-3.81, -3.79, 20.47], [-5.86, -8.52, 20.39]], "relaxed_positions_A": [[-3.82, -1.14, 6.67], [-1.91, -2.82, 7.42], [-3.82, -4.67, 8.25], [-3.82, -1.95, 9.18], [-1.91, -3.9, 10.02], [-1.91, -1.16, 10.88], [-3.82, -3.11, 11.75], [-3.82, -0.38, 12.62], [-1.91, -2.33, 13.49], [-3.82, -4.28, 14.35], [-3.82, -1.54, 15.22], [-1.9, -3.49, 16.09], [-1.92, -0.75, 16.96], [-3.81, -2.71, 17.81], [-5.71, -4.66, 18.73], [-1.92, -1.92, 19.54], [-1.91, -5.82, 6.67], [-0.0, -7.5, 7.42], [-1.91, -9.35, 8.25], [-1.91, -6.63, 9.18], [-0.0, -8.59, 10.02], [-0.0, -5.84, 10.88], [-1.91, -7.79, 11.75], [-1.91, -5.06, 12.62], [0.0, -7.01, 13.49], [-1.91, -8.96, 14.36], [-1.91, -6.22, 15.22], [-7.62, -8.17, 16.1], [-7.62, -5.43, 16.97], [-1.9, -7.39, 17.78], [-3.83, -9.35, 18.76], [-0.04, -6.62, 19.53], [-0.0, -1.14, 6.67], [-5.73, -2.82, 7.42], [-0.0, -4.67, 8.25], [-0.0, -1.95, 9.18], [-5.73, -3.9, 10.02], [-5.73, -1.16, 10.88], [0.0, -3.11, 11.75], [0.0, -0.38, 12.62], [-5.72, -2.33, 13.49], [-7.63, -4.28, 14.35], [-7.63, -1.54, 15.22], [-5.72, -3.49, 16.1], [-5.72, -0.74, 16.97], [0.0, -2.7, 17.82], [-1.87, -4.63, 18.76], [-5.7, -1.96, 19.52], [-5.73, -5.82, 6.67], [-3.82, -7.5, 7.42], [-5.73, -9.35, 8.25], [-5.73, -6.63, 9.18], [-3.82, -8.59, 10.02], [-3.82, -5.84, 10.88], [-5.72, -7.79, 11.75], [-5.72, -5.06, 12.62], [-3.82, -7.01, 13.49], [-5.72, -8.96, 14.35], [-5.72, -6.22, 15.23], [-3.82, -8.17, 16.09], [-3.8, -5.4, 16.96], [-5.71, -7.38, 17.83], [-0.03, 0.0, 18.73], [-3.75, -6.55, 19.49], [-5.86, -5.33, 31.71], [-3.31, -5.83, 31.71], [-7.12, -7.68, 31.72], [-2.04, -3.48, 31.71], [-1.94, -5.13, 29.5], [-7.23, -6.05, 29.5], [-3.41, -7.47, 29.49], [-5.75, -3.71, 29.49], [-5.77, -5.24, 27.34], [-3.39, -5.94, 27.34], [-7.21, -7.57, 27.34], [-1.95, -3.61, 27.33], [-1.98, -5.29, 25.23], [-7.2, -5.96, 25.24], [-3.32, -7.51, 24.98], [-5.66, -3.43, 25.37], [-5.88, -4.81, 23.31], [-3.26, -4.56, 23.11], [-7.23, -7.18, 22.84], [-2.28, -1.96, 22.99], [-1.84, -5.61, 21.29], [-5.71, -5.8, 21.1], [-3.84, -7.52, 22.06], [-7.55, -3.68, 20.48], [-5.86, -0.65, 31.71], [-3.31, -1.15, 31.71], [-7.12, -3.0, 31.72], [-2.04, -8.17, 31.71], [-1.94, -0.45, 29.5], [-7.23, -1.37, 29.5], [-3.41, -2.79, 29.49], [-5.75, -8.39, 29.49], [-5.77, -0.56, 27.34], [-3.39, -1.26, 27.34], [-7.21, -2.89, 27.34], [-1.95, -8.29, 27.33], [-1.92, -0.52, 25.27], [-7.17, -1.25, 25.19], [-3.26, -2.85, 25.21], [-5.72, -8.25, 25.16], [-5.83, -0.4, 23.02], [-3.92, -0.99, 21.35], [-7.52, -2.85, 23.02], [-1.7, -8.59, 23.04], [-1.92, -8.48, 20.39], [-0.05, -0.92, 21.27], [-3.79, -3.72, 20.51], [-5.84, -8.5, 20.46]], "largest_force_eV_per_A": 0.031}, "notes_on_the_results": {"warnings": ["The joined cell has rearranged, moving an atom of Ga in Ga by 1.8 Å, and another search could end elsewhere."]}, "run_times": ["structure search with the learned potential PET-MAD and D3 (112 atoms): 286 s on 16 vCPUs (Intel Xeon).", "r²SCAN+rVV10 relaxation of a slab in our DFT code, 5 runs (48 to 112 atoms): 32 to 736 s each on 16 vCPUs (Intel Xeon).", "r²SCAN+rVV10 single point of a slab in our DFT code, 5 runs (48 to 112 atoms): 16 to 262 s each on 16 vCPUs (AMD EPYC, Intel Xeon)."]}